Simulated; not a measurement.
{"material": "I4/mmm NbGa₃(101) on P4/mbm Nb₃Si₂(111)", "family": "joints between two conductors", "design": {"substrate": "Nb3Si2", "film": "NbGa3", "fit": 1}, "method": "One abrupt interface between two stoichiometric slabs in vacuum, at 0 K, with the film strained to the substrate. Indices are on the axes of each space group's standard setting. Each crystal was relaxed beforehand in r²SCAN+rVV10 in VASP. The learned potential PET-MAD ranked its faces and endings, and with D3 chose the arrangement, and but for magnetic metals and some other magnets set the film's thinning and inner displacements and each slab's far face, which DFT holds as they are. r²SCAN+rVV10 in our DFT code (PAW, 480 eV, dipole correction) relaxed up to 6 Å on each side of the interface, and the same atoms of each slab alone, for up to three pairs of endings. The values are those of the pair with the highest work of separation less the cost of its two cuts, which is the potential's less what the bare slabs gain in DFT.", "check_against_measurements": {"summary": "The works were compared with published values for 30 pairs. The 6 pairs of solid elements, whose values rest on estimated surface energies, were 0.27 J/m² off (root mean square), but the 24 of a metal on a carbide, nitride or boride, mostly measured as liquid drops and then raised by 28% (the median by which the solid metals' calculated surface energies exceed their liquids' measured surface tensions), were 1.3 J/m² too high on average, and their differences hardly beat predicting none (1.15 against 1.26 J/m²). The work functions of 41 faces, nearly all of elements, were 0.31 eV off, and 0.11 eV too low on average. Works between other compounds, and the distance, are unchecked. About a fifth of the library was added after this comparison: most of its magnets, ordered alloys and semimetals, every crystal of over 24 atoms, and those with Pr, Nd or a noble gas.", "properties": {"work of separation": {"bar": "missed, with an error in a change of 1.18 J/m², against a bar of 0.45 and 1.44 for predicting no change", "least_change_taken_as_resolved": "1.45 J/m²"}, "contact potential": {"bar": "missed, with an error in a change of 0.41 eV, against a bar of 0.30 and 0.82 for predicting no change", "least_change_taken_as_resolved": "0.45 eV"}}}, "warnings": ["Nothing tests how far the two crystals would react in time, or whether this interface could be grown. Other faces, endings or oxygen contents can give very different values."], "substrate": {"formula": "Nb3Si2", "space_group": "P4/mbm", "lattice_lengths_A": [6.72, 6.72, 3.497], "face": "(111)", "cells_in_the_ending": 1, "outer_planes_before_relaxing": "NbSi, Nb₄ at 1.0 Å, NbSi at 1.8 Å, Si₂ at 2.4 Å", "on_the_relaxed_bare_face": "each element's outermost atom lies at a depth of 0.0 Å for Si and 0.1 Å for Nb", "bare_work_function_eV": 4.07}, "film": {"formula": "NbGa3", "space_group": "I4/mmm", "lattice_lengths_A": [3.779, 3.779, 8.69], "face": "(101)", "cells_in_the_ending": 1, "outer_planes_before_relaxing": "Ga, Nb at 0.9 Å, Ga at 1.7 Å, Ga at 2.6 Å", "on_the_relaxed_bare_face": "each element's outermost atom lies at a depth of 0.0 Å for Ga and 0.9 Å for Nb", "note": "The lattice lengths are the unstrained crystal's, and the bare levels the strained film's.", "bare_work_function_eV": 4.47}, "fit": "3 cells of NbGa₃(101) on 1 of Nb₃Si₂(111), with [13-1] along [01-1], in 56.1 Å² and 98 atoms; the film is strained by +4.1% and +0.3% in the plane and −1.6% along its normal", "values": {"work_of_separation_J_per_m2": 3.83, "shortest_distance_across_A": 2.35, "contact_potential_eV": 0.4}, "standard_errors": {}, "definitions": {"work_of_separation_J_per_m2": "The energy to part the interface into two relaxed slabs, with the film still strained.", "shortest_distance_across_A": "The shortest distance between an atom of the substrate and one of the film.", "contact_potential_eV": "The film's work function less the substrate's, on the bare faces that join."}, "search": ["the learned potential PET-MAD, with D3's dispersion, relaxed 48 placings of 6 pairs of endings, and has a work of separation of 4.11 J/m² for this one", "Nb₃Si₂ ends, before relaxing and in one cell of its face, in NbSi, Nb₄ at 1.0 Å, NbSi at 1.8 Å, Si₂ at 2.4 Å", "NbGa₃ ends, before relaxing and in one cell of its face, in Ga, Nb at 0.9 Å, Ga at 1.7 Å, Ga at 2.6 Å"], "other_endings": ["in the same DFT with NbGa₃ ending in Ga, Ga at 0.9 Å, Nb at 1.7 Å, Ga at 2.6 Å, which ranks 0.43 J/m² behind: contact potential +0.22 eV and work of separation 3.41 J/m², with a bare work function of 4.29 eV for NbGa₃ and Ga–Si nearest across (its joined cell's furthest atom, of Ga, moved 2.31 Å; less sure, for a rearranged joined cell)", "in the same DFT with Nb₃Si₂ ending in Si, Nb₄ at 0.7 Å, NbSi at 1.5 Å, Si₂ at 2.1 Å, which ranks 0.57 J/m² behind: contact potential +0.09 eV and work of separation 3.28 J/m², with a bare work function of 4.38 eV for Nb₃Si₂ and Ga–Si nearest across (its joined cell's furthest atom, of Ga, moved 1.20 Å; less sure, for a rearranged joined cell)"], "bonding": "shortest distance across 2.35 Å (Ga–Si, the film's atom first); contacts within 1.17 times their covalent radii and 0.7 Å of both atoms' shortest: Ga–Si 1.8 per nm² at 2.35 Å, Ga–Nb 16.1 per nm² at 2.61–2.92 Å, Nb–Si 1.8 per nm² at 2.66 Å, Nb–Nb 10.7 per nm² at 2.98–3.31 Å", "structure": {"cell_A": [[7.575, 0.0, 0.0], [-1.615, 7.401, 0.0], [0.0, 0.0, 40.32]], "symbols": "Si Si Nb Si Nb Nb Nb Nb Si Nb Si Si Nb Si Nb Nb Nb Nb Si Nb Si Si Nb Si Nb Nb Nb Nb Si Nb Si Si Nb Si Nb Nb Nb Nb Si Nb Si Si Nb Si Nb Nb Nb Nb Si Nb Ga Ga Nb Ga Ga Ga Nb Ga Ga Ga Nb Ga Ga Ga Nb Ga Ga Ga Nb Ga Ga Ga Nb Ga Ga Ga Nb Ga Ga Ga Nb Ga Ga Ga Nb Ga Ga Ga Nb Ga Ga Ga Nb Ga Ga Ga Nb Ga", "substrate_atoms": 50, "positions_from_the_learned_potential_A": [[1.17, 0.61, 6.59], [2.64, 2.43, 6.6], [0.12, 2.95, 7.2], [5.61, 4.63, 7.19], [4.87, 2.23, 7.99], [0.23, 5.87, 7.99], [5.18, 7.14, 8.07], [3.07, 4.53, 8.07], [2.53, 7.12, 8.36], [2.15, 1.32, 9.02], [7.09, 1.9, 9.43], [1.02, 3.77, 9.43], [6.01, 4.31, 9.86], [3.97, 5.95, 10.08], [3.25, 3.49, 10.79], [-1.35, 7.18, 10.79], [5.06, 1.05, 10.8], [1.42, 5.93, 10.8], [2.49, 1.04, 11.52], [0.47, 2.67, 11.79], [5.45, 3.21, 12.21], [-0.61, 5.09, 12.21], [4.38, 5.62, 12.65], [2.37, 7.24, 12.93], [1.61, 4.8, 13.62], [6.21, 1.1, 13.62], [3.45, 2.37, 13.62], [-0.22, 7.23, 13.62], [0.86, 2.36, 14.31], [6.43, 3.98, 14.59], [3.82, 4.52, 15.01], [5.33, 6.4, 15.01], [2.73, 6.95, 15.46], [2.34, 1.17, 15.77], [-0.03, 6.12, 16.44], [4.57, 2.42, 16.45], [1.81, 3.69, 16.44], [-0.24, 1.15, 16.43], [-0.75, 3.65, 17.16], [4.77, 5.3, 17.31], [2.19, 5.86, 17.84], [5.31, 0.3, 17.81], [2.7, 0.87, 18.32], [0.7, 2.47, 18.91], [5.95, 7.4, 19.14], [2.97, 3.73, 19.16], [0.13, 5.11, 19.12], [5.66, 2.42, 19.18], [5.2, 4.85, 19.79], [3.22, 6.6, 20.11], [3.19, 3.38, 33.73], [0.64, 3.35, 33.12], [1.02, 0.7, 32.16], [2.73, 2.82, 31.22], [-0.05, 2.5, 30.46], [1.68, 4.66, 29.58], [1.95, 1.85, 28.72], [3.68, 4.0, 27.86], [0.89, 3.68, 27.02], [1.16, 0.88, 26.2], [2.88, 3.01, 25.33], [0.08, 2.68, 24.47], [1.8, 4.82, 23.62], [2.03, 1.98, 22.72], [0.74, 6.65, 21.9], [1.18, 3.87, 21.22], [6.25, 0.91, 33.73], [3.7, 0.88, 33.12], [2.47, 5.63, 32.16], [5.79, 0.35, 31.22], [3.01, 0.03, 30.46], [4.74, 2.19, 29.58], [3.4, 6.79, 28.72], [6.74, 1.53, 27.86], [3.96, 1.21, 27.02], [2.61, 5.8, 26.16], [5.94, 0.54, 25.33], [3.13, 0.21, 24.47], [4.85, 2.29, 23.59], [3.43, 6.97, 22.8], [3.85, 4.14, 21.97], [3.78, 1.54, 20.93], [0.12, 5.84, 33.73], [5.15, 5.82, 33.12], [5.53, 3.17, 32.16], [-0.34, 5.28, 31.22], [4.46, 4.97, 30.46], [-1.38, 7.12, 29.58], [6.46, 4.32, 28.72], [0.61, 6.47, 27.86], [5.41, 6.14, 27.02], [5.66, 3.34, 26.15], [-0.18, 5.47, 25.35], [4.62, 5.16, 24.45], [-1.17, 7.38, 23.7], [6.62, 4.36, 22.7], [6.81, 1.64, 21.86], [5.63, 6.39, 21.51]], "relaxed_positions_A": [[1.17, 0.61, 6.59], [2.64, 2.43, 6.6], [0.12, 2.95, 7.2], [5.61, 4.63, 7.19], [4.87, 2.23, 7.99], [0.23, 5.87, 7.99], [5.18, 7.14, 8.07], [3.07, 4.53, 8.07], [2.53, 7.12, 8.36], [2.15, 1.32, 9.02], [7.09, 1.9, 9.43], [1.02, 3.77, 9.43], [6.01, 4.31, 9.86], [3.97, 5.95, 10.08], [3.25, 3.49, 10.79], [-1.35, 7.18, 10.79], [5.06, 1.05, 10.8], [1.42, 5.93, 10.8], [2.49, 1.04, 11.52], [0.47, 2.67, 11.79], [5.45, 3.21, 12.21], [-0.61, 5.09, 12.21], [4.38, 5.62, 12.65], [2.37, 7.24, 12.93], [1.61, 4.8, 13.62], [6.21, 1.1, 13.62], [3.45, 2.37, 13.62], [-0.22, 7.23, 13.62], [0.86, 2.36, 14.31], [6.43, 3.98, 14.59], [3.84, 4.51, 15.02], [5.34, 6.39, 15.01], [2.76, 6.94, 15.45], [2.37, 1.15, 15.77], [-0.01, 6.1, 16.44], [4.6, 2.4, 16.47], [1.82, 3.68, 16.42], [-0.21, 1.11, 16.42], [-0.72, 3.61, 17.14], [4.8, 5.26, 17.35], [2.23, 5.84, 17.82], [5.36, 0.28, 17.83], [2.73, 0.87, 18.31], [0.75, 2.46, 18.94], [5.99, 7.4, 19.17], [3.01, 3.71, 19.16], [0.17, 5.09, 19.09], [5.7, 2.41, 19.21], [5.25, 4.85, 19.84], [3.22, 6.57, 20.12], [3.18, 3.37, 33.79], [0.63, 3.34, 33.19], [1.01, 0.69, 32.23], [2.72, 2.81, 31.29], [-0.06, 2.49, 30.53], [1.67, 4.65, 29.65], [1.94, 1.84, 28.79], [3.67, 3.99, 27.93], [0.89, 3.67, 27.09], [1.15, 0.87, 26.26], [2.87, 2.99, 25.38], [0.09, 2.69, 24.53], [1.81, 4.84, 23.68], [2.02, 1.99, 22.73], [0.74, 6.66, 21.94], [1.2, 3.95, 21.22], [6.24, 0.9, 33.79], [3.69, 0.88, 33.19], [2.46, 5.63, 32.23], [5.78, 0.34, 31.29], [3.0, 0.02, 30.53], [4.74, 2.18, 29.65], [3.39, 6.78, 28.79], [6.73, 1.52, 27.93], [3.95, 1.2, 27.09], [2.61, 5.8, 26.23], [5.93, 0.53, 25.39], [3.14, 0.21, 24.53], [4.84, 2.28, 23.6], [3.42, 6.98, 22.83], [3.85, 4.13, 21.99], [3.8, 1.52, 20.93], [0.12, 5.84, 33.79], [5.14, 5.81, 33.19], [5.53, 3.16, 32.23], [-0.35, 5.28, 31.29], [4.45, 4.96, 30.53], [-1.39, 7.12, 29.65], [6.46, 4.31, 28.79], [0.61, 6.46, 27.93], [5.4, 6.13, 27.09], [5.65, 3.33, 26.2], [-0.19, 5.46, 25.4], [4.62, 5.16, 24.5], [-1.16, 7.4, 23.75], [6.63, 4.37, 22.77], [6.8, 1.64, 21.9], [5.62, 6.41, 21.56]], "largest_force_eV_per_A": 0.044}, "run_times": ["structure search with the learned potential PET-MAD and D3 (98 atoms): 170 s on 16 vCPUs (AMD EPYC).", "r²SCAN+rVV10 relaxation of a slab in our DFT code, 7 runs (48 to 98 atoms): 37 to 277 s each on 16 vCPUs (Intel Xeon).", "r²SCAN+rVV10 single point of a slab in our DFT code, 7 runs (48 to 98 atoms): 30 to 169 s each on 16 vCPUs (AMD EPYC, Intel Xeon)."]}